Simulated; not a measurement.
{"formula": "C6H8BKN4", "space_group": "Cmc2_1", "property": "relaxed structure and formation energy", "method": {"name": "r²SCAN+rVV10", "program": "dft", "known_error": "On molecular and organic crystals with hydrogen in our tests, none with a Hubbard U, it put 14 formation energies 0.1 eV per atom below their measured enthalpies, and made volumes 5% too small, on average. Its competing phases and elements may have used one too. Put on one zero, their energies agreed within 0.13 meV per atom in nine of ten, but about one magnetic run in fifty ended in another state."}, "notes": ["The hull is built from a list of measured and predicted phases of these elements, in the same method. Most of those were relaxed by a learned potential and then loosely by DFT, which in a few left the potential's cell as it was.", "The formation energy leaves out zero-point energy, which matters with so much hydrogen.", "An organic compound can lie far above the hull and still keep, since its bonds change only over high barriers.", "The groups are judged by their atoms' distances, and leave out bonds to metals.", "A label such as C1 counts that element's sites, in the structure's order.", "Our list of phases has no other structure of this formula, so none was compared.", "The gap in r²SCAN+rVV10 is typically 20 to 30% too narrow, by our tests."], "values": {"formation_energy_eV_per_atom": -0.146, "energy_above_hull_meV_per_atom": 253, "cohesive_energy_eV_per_atom": 4.71, "band_gap_eV": 4.9, "gap_is_direct": false, "least_direct_gap_eV": 4.96, "density_g_per_cm3": 1.48, "volume_Å3_per_atom": 10.43, "magnetic_order": "none", "covalent_groups_of_non_metals_per_formula_unit": {"C6H8BN4": 1}, "dimensions_of_bonding": 2, "is_polar": true, "nearest_neighbours_Å": {"C–H": 1.08, "B–H": 1.21, "C–N": 1.34, "K–H": 2.64}, "neighbours": {"K": "3 H (1 at 2.64, 1 at 2.65 and 1 at 2.90 Å) and 6 N (2 at 2.78, 2 at 2.98 and 2 at 3.03 Å)", "B": "2 H at 1.21 Å (113° apart) and 2 N at 1.55 Å (N–B–N 111°)", "C1 and C2": "1 H at 1.08 Å, 1 N at 1.34 to 1.35 Å and 1 C at 1.39 to 1.40 Å (N–C–C 108 to 111°)", "C3": "1 H at 1.08 Å and 2 C at 1.39 and 1.40 Å (C–C–C 104°)", "N1": "1 C at 1.35 Å, 1 N at 1.36 Å (C–N–N 110°), 1 B at 1.55 Å and 1 K at 2.98 Å", "N2": "1 C at 1.34 Å, 1 N at 1.36 Å (C–N–N 106°) and 2 K at 2.78 and 3.03 Å", "H1": "1 B at 1.21 Å and 2 K at 2.64 and 2.90 Å", "H2": "1 B at 1.21 Å and 1 K at 2.65 Å", "H3, H4 and H5": "1 C at 1.08 Å"}, "shortest_distances_of_other_pairs_Å": {"K–C": 3.22, "K–B": 3.25}, "lowest_mixture_of_other_formulas": [{"formula": "NH3", "space_group": "P2_13", "share_of_atoms": 0.4, "formation_energy_eV_per_atom": -0.365, "structure_is_from": "the Materials Project"}, {"formula": "C", "share_of_atoms": 0.25}, {"formula": "CH4", "space_group": "I-43m", "share_of_atoms": 0.125, "formation_energy_eV_per_atom": -0.258, "structure_is_from": "the Materials Project"}, {"formula": "K2CN2", "space_group": "C2/m", "share_of_atoms": 0.125, "formation_energy_eV_per_atom": -0.634, "structure_is_from": "the Materials Project"}, {"formula": "BN", "space_group": "P6_3/mmc", "share_of_atoms": 0.1, "formation_energy_eV_per_atom": -1.409, "structure_is_from": "the Materials Project"}], "energy_above_that_mixture_meV_per_atom": 253}, "measured": ["Measured at 150 K: a = 17.167 Å, b = 5.843 Å and c = 8.754 Å (Loroño-Gonzalez, Acta Crystallographica C, 2008; COD 2016623). The relaxed volume is 5.0% smaller. In the measured cell, the relaxed fractional coordinates put every atom but H within 0.07 Å of its measured place, and every H within 0.23 Å. A measured place of H is often rough, above all where it was found with X-rays, which hardly see H and put it too near the atom that it is bonded to.", "Measured: volume 10.98 Å³/atom (150 K, diffraction)."], "structure": {"cell": {"a": 16.844, "b": 5.745, "c": 8.62}, "sites": [["K", "4a", 0, 0.0418, -0.0046], ["B", "4a", 0, 0.4872, 0.2285], ["C", "8b", 0.1271, 0.434, 0.8969], ["C", "8b", 0.161, 0.1023, 0.7881], ["C", "8b", 0.1828, 0.2571, 0.9065], ["N", "8b", 0.0759, 0.3821, 0.7812], ["N", "8b", 0.0966, 0.1778, 0.7126], ["H", "4a", 0, 0.2953, 0.2868], ["H", "4a", 0, 0.4811, 0.0885], ["H", "8b", 0.12, 0.4101, 0.4655], ["H", "8b", 0.189, 0.059, 0.2539], ["H", "8b", 0.2322, 0.2453, 0.9856]], "relaxed_in": "r²SCAN+rVV10", "before_relaxation": {"source": "a measured one from the Crystallography Open Database", "space_group": "Cmc2_1", "cell": {"a": 17.167, "b": 5.843, "c": 8.754}, "sites": [["K", "4a", 0, 0.0381, 0], ["B", "4a", 0, 0.4893, 0.2352], ["C", "8b", 0.1262, 0.4279, 0.8958], ["C", "8b", 0.1596, 0.1074, 0.785], ["C", "8b", 0.1811, 0.2569, 0.9003], ["N", "8b", 0.0748, 0.3776, 0.7841], ["N", "8b", 0.0951, 0.1783, 0.7138], ["H", "4a", 0, 0.3174, 0.2892], ["H", "4a", 0, 0.4656, 0.1094], ["H", "8b", 0.1247, 0.4441, 0.4588], ["H", "8b", 0.1866, 0.0256, 0.2603], ["H", "8b", 0.2234, 0.2444, 0.9662]]}}, "notes_on_the_results": {"notes": ["DFT reaches this structure both by itself and after a learned potential has taken the relaxation's first steps. No distortion of lower symmetry was looked for, except any that an order of spins or orbitals brings, so the crystal may be unstable against one.", "Its volume ends 5% smaller than in the measured structure from which it began. The calculation leaves out thermal and zero-point expansion.", "The strongest bonds, judged by their lengths, form layers, and the shortest contact between those is H–H at 2.65 Å. Between atoms other than H it is C–C at 3.45 Å.", "The formation energy is relative to bcc K, α-rhombohedral B, graphite, N₂ molecules and H₂ molecules.", "The relaxed crystal is itself among the listed phases, and the Materials Project or the COD lists a sample in its space group.", "No moments survive from a start with parallel spins.", "The band gap is indirect, from Γ to the zone-boundary point k = (1, 0, 0). The least direct gap lies at the zone-boundary point k = (1, 0, 0). Here k is in the reciprocal axes of the conventional cell."]}, "run_times": {"relaxation_and_ground_state": ["The learned potential PET-MAD, first guess at the structure, which DFT may not use (40 atoms): 16 s on 4 vCPUs (Intel Xeon).", "r²SCAN+rVV10 single point, 2 runs (40 atoms, 24 k-points, spin-polarised): 13 to 14 s each on 16 vCPUs (AMD EPYC).", "r²SCAN+rVV10 relaxation, 4 runs (40 atoms): from 14 s (24 k-points, 5 steps) to 21 s (24 k-points, 10 steps) on 16 vCPUs, summing to 75 s.", "r²SCAN+rVV10 single point with band energies, 2 runs (40 atoms, 24 k-points): 8 s (bands at 15 k-points) and 19 s (bands at 49 k-points) on 16 vCPUs (AMD EPYC).", "Together these used 35 vCPU-minutes."]}}